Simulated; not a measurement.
{"formula": "YbHg", "space_group": "Pm-3m", "property": "plasma frequency and Fermi velocity", "method": {"name": "r²SCAN", "program": "The DFT code and BoltzTraP2 26.3.1", "known_error": "In our tests on 28 metals, its plasma frequencies missed the measured ones by 13% in the median and were mostly too high, most of all in the magnets Fe and FeSn, at 1.7 and 2.6 times the measured."}, "notes": ["BoltzTraP2 interpolated the bands from 385 irreducible k-points. The sums over the Fermi surface are at 300 K, without spin–orbit coupling. The plasma frequency is Drude's, unscreened. All electrons are taken to have one mean free path λ, which isn't calculated. Correlations that make electrons heavier are left out.", "The remaining notes are on the crystal's structure and ground state.", "r²SCAN binds trivalent Yb too weakly, by about 0.6 eV for each Yb atom beyond its usual error, and divalent YbCl₂ by 0.4, in our tests against measurement. It also puts Yb's filled 4f levels too high, which narrows the gap of a compound of divalent Yb or closes it."], "caution": "The crystal's structure or ground state is in some doubt; see the notes after the results.", "values": {"plasma_frequency_eV": 4.72, "rms_fermi_velocity_1e5_m_per_s": 4.82, "resistivity_times_mean_free_path_1e-16_ohm_m2": 12.1}, "structure": {"cell": {"a": 3.7}, "sites": [["Yb", "1a", 0, 0, 0], ["Hg", "1b", 0.5, 0.5, 0.5]], "relaxed_in": "r²SCAN", "starting_structure": "a measured one from the Crystallography Open Database"}, "ground_state": {"method": "r²SCAN", "program": "dft", "energy_above_hull_meV_per_atom": 0, "magnetic_order": "none"}, "notes_on_the_results": {"notes": ["The remaining notes are on the crystal's structure and ground state.", "Spin–orbit coupling takes the ground state's density of states at the Fermi level from 0.94 to 1.66 per eV per atom. So large a change may come from a sharp peak, and is then unreliable."]}, "run_times": {"this_property": ["r²SCAN single point with band energies, 5 runs (2 atoms, 864 k-points): from 4 s (bands at 70 k-points) to 8 s (bands at 385 k-points) on 4 vCPUs (AMD EPYC), summing to 32 s.", "BoltzTraP2, band interpolation and Boltzmann transport, 3 runs (2 atoms, 10 bands): from 21 s (70 irreducible k-points) to 26 s (385 irreducible k-points) on 4 vCPUs (AMD EPYC), summing to 72 s.", "Together these used 6.9 vCPU-minutes."]}}